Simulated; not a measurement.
{"formula": "Sc3PdGa2AlGe2", "space_group": "Amm2", "property": "relaxed structure and formation energy", "method": {"name": "r²SCAN", "program": "dft", "known_error": "On alloys and other crystals with few anions or none in our tests, it missed measured formation enthalpies by 0.05 eV per atom and volumes by 1.5% on average. Its competing phases and elements may have used any of our builds. Put on one zero, their energies agreed within 0.13 meV per atom in nine of ten, but about one magnetic run in fifty ended in another state."}, "notes": ["A learned potential took the relaxation's first steps, and DFT finished it. No distortion of lower symmetry was looked for, except any that an order of spins or orbitals brings, so the crystal may be unstable against one.", "The hull is built from a list of measured and predicted phases of these elements, in the same method. Most of those were relaxed by a learned potential and then loosely by DFT, which in a few left the potential's cell as it was.", "In our tests the cohesive energies of 22 transition metals missed by 0.4 eV per atom on average, and a compound carries its elements' errors in proportion.", "The states at the Fermi level are averaged over about 0.1 eV.", "A label such as Sc1 counts that element's sites, in the structure's order.", "Our list of phases has no other structure of this formula, so none was compared."], "values": {"formation_energy_eV_per_atom": -0.8, "energy_above_hull_meV_per_atom": 15, "cohesive_energy_eV_per_atom": 4.49, "band_gap_eV": 0.0, "states_at_fermi_level_per_eV_per_atom": 0.37, "unenhanced_sommerfeld_coefficient_mJ_per_K2_per_mol_of_atoms": 0.88, "density_g_per_cm3": 5.86, "volume_Å3_per_atom": 17.41, "magnetic_order": "none", "dimensions_of_bonding": 3, "is_polar": true, "nearest_neighbours_Å": {"Pd–Al": 2.55, "Al–Ge": 2.58, "Ga–Ge": 2.59, "Sc–Pd": 2.77}, "neighbours": {"Sc1": "1 Pd at 2.77 Å, 4 Ge at 2.84 Å, 2 Al at 3.06 Å, 4 Ga at 3.20 Å and 4 Sc at 3.49 Å", "Sc2": "1 Pd at 2.80 Å, 4 Ge (2 at 2.86 and 2 at 2.87 Å), 4 Ga (2 at 3.05 and 2 at 3.10 Å), 2 Al at 3.19 Å and 4 Sc (2 at 3.43 and 2 at 3.49 Å)", "Pd": "2 Al at 2.55 Å, 4 Ga at 2.62 Å and 3 Sc (1 at 2.77 and 2 at 2.80 Å)", "Ga": "2 Ge at 2.59 and 2.60 Å, 2 Pd at 2.62 Å, 1 Al at 2.73 Å, 1 Ga at 2.91 Å and 6 Sc (2 at 3.05, 2 at 3.10 and 2 at 3.20 Å)", "Al": "2 Pd at 2.55 Å, 2 Ge at 2.58 Å, 2 Ga at 2.73 Å and 6 Sc (2 at 3.06 and 4 at 3.19 Å)", "Ge": "1 Al at 2.58 Å, 2 Ga at 2.59 and 2.60 Å and 6 Sc (2 at 2.84, 2 at 2.86 and 2 at 2.87 Å)"}, "shortest_distances_of_other_pairs_Å": {"Ge–Ge": 3.81}, "lowest_mixture_of_other_formulas": [{"formula": "ScGe", "space_group": "Cmcm", "share_of_atoms": 0.444, "formation_energy_eV_per_atom": -0.895, "structure_is_from": "the Materials Project"}, {"formula": "Sc3PdGa5", "space_group": "P-62m", "share_of_atoms": 0.25, "formation_energy_eV_per_atom": -0.79, "structure_is_by_analogy": true}, {"formula": "Pd2Al3", "space_group": "P-3m1", "share_of_atoms": 0.139, "formation_energy_eV_per_atom": -0.804, "structure_is_from": "the Materials Project"}, {"formula": "ScGa3", "space_group": "Pm-3m", "share_of_atoms": 0.111, "formation_energy_eV_per_atom": -0.513, "structure_is_from": "the Materials Project"}, {"formula": "PdAl", "space_group": "P2_13", "share_of_atoms": 0.056, "formation_energy_eV_per_atom": -0.926, "structure_is_from": "the Materials Project"}], "energy_above_that_mixture_meV_per_atom": 15}, "structure": {"cell": {"a": 4.062, "b": 11.708, "c": 6.589}, "sites": [["Sc", "2a", 0, 0, 0], ["Sc", "4d", 0, 0.2097, 0.3768], ["Pd", "2a", 0, 0, 0.5796], ["Ga", "4e", 0.5, 0.1242, 0.6975], ["Al", "2b", 0.5, 0, 0.3467], ["Ge", "4e", 0.5, 0.1629, 0.0838]], "relaxed_in": "r²SCAN", "before_relaxation": {"source": "a calculated one from the Open Quantum Materials Database", "space_group": "Amm2", "cell": {"a": 4.082, "b": 11.79, "c": 6.643}, "sites": [["Sc", "2a", 0, 0, 0], ["Sc", "4d", 0, 0.2102, 0.3768], ["Pd", "2a", 0, 0, 0.5762], ["Ga", "4e", 0.5, 0.1233, 0.6985], ["Al", "2b", 0.5, 0, 0.3448], ["Ge", "4e", 0.5, 0.1633, 0.0847]]}}, "notes_on_the_results": {"notes": ["The formation energy is relative to hcp Sc (ferromagnetic in r²SCAN, unlike the real metal; the moments lower that metal by about 40 meV per Sc atom), fcc Pd (ferromagnetic in r²SCAN, unlike the real metal; the moments lower that metal by about 10 meV per Pd atom), α-Ga, fcc Al and diamond Ge.", "No lower state came from starting with parallel or opposed spins."]}, "run_times": {"relaxation_and_ground_state": ["The learned potential PET-MAD, first guess at the structure, which DFT may not use (9 atoms): 13 s on 4 vCPUs (AMD EPYC).", "r²SCAN single point, 9 runs (9 atoms): from 13 s (224 k-points, light settings) to 31 s (540 k-points) on 4 vCPUs (AMD EPYC), summing to 3.3 min.", "r²SCAN single point, 4 runs (spin-polarised, light settings): from 8 s (9 atoms, 224 k-points) to 19 s (18 atoms, 135 k-points) on 16 vCPUs (AMD EPYC), summing to 62 s.", "r²SCAN relaxation (9 atoms, 240 k-points, 6 steps): 13 s on 16 vCPUs (AMD EPYC).", "r²SCAN single point with band energies (9 atoms, 288 k-points, bands at 237 k-points): 14 s on 16 vCPUs (AMD EPYC).", "Together these used 38 vCPU-minutes."]}}